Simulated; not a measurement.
{"formula": "Ca3In5Br12", "space_group": "P-62m", "property": "optical response and colour of a metal", "method": {"name": "r²SCAN+rVV10", "program": "dft", "known_error": "In our tests on 21 metals, its reflectance near 633 nm missed the measured one by 4 percentage points in the median, but by 19 to 28 in copper, TiN and AuAl₂, and in an earlier test by 38 in VN."}, "notes": ["The spectrum is that of independent particles, without local fields or spin–orbit coupling. The free electrons' damping isn't calculated, but taken as 0.1 eV. The transitions between bands are smeared by 0.1 eV, and their lifetimes, which would smooth peaks and dips, are left out.", "A reflectance is a flat surface's at normal incidence, and the colour is that of its mirror reflection in daylight. They and ε are means over polarisations. The film is free-standing and has that mean ε, and the sunlight is AM1.5G. The sphere is far smaller than the wavelength, and a value for a range is a mean over photon energy.", "The lowest plasmon is taken as the first energy at which ε₁ rises through zero with an ε₂ under 2, or under 5 if that zero is sharp. The strongest peak of energy loss can lie far higher."], "caution": "The crystal's structure or ground state is in some doubt; see the notes after the results.", "values": {"unscreened_plasma_energy_of_free_electrons_eV": 1.27, "least_unscreened_plasma_energy_over_polarisations_eV": 0.74, "polarisation_of_plasmon_and_onset": "along c", "lowest_plasmon_eV": 0.91, "interband_onset_eV": 0.31, "width_of_clear_window_above_plasmon_eV": 1.85, "reflectance_percent": {"450 nm": 17, "550 nm": 15, "633 nm": 14, "650 nm": 13}, "permittivity_at_633_nm": {"ε1": 4.7, "ε2": 0.25}, "interband_ε2": {"0.5 eV": 8.3, "0.75 eV": 1.6, "1 eV": 0.56, "1.25 eV": 0.17, "1.5 eV": 0.09, "2 eV": 0.26, "3 eV": 0.96, "5 eV": 4.3}, "colour_CIELAB": {"L*": 46, "a*": -1, "b*": -5, "C*": 5}, "sunlight_absorbed_by_an_opaque_piece_percent": 84, "daylight_through_a_10_nm_film_percent": 91, "width_of_hyperbolic_range_eV": 0.0, "absorption_of_a_small_sphere_in_water_um2_per_um3": {"400 to 700 nm": 1.7, "700 to 1350 nm": 1.2}, "mean_interband_ε2_from_800_to_2500_nm": 1.3}, "structure": {"cell": {"a": 13.064, "c": 4.255}, "sites": [["Ca", "3f", 0.3227, 0, 0], ["In", "2d", "1/3", "2/3", 0.5], ["In", "3g", 0.7094, 0, 0.5], ["Br", "3g", 0.1732, 0, 0.5], ["Br", "3g", 0.4689, 0, 0.5], ["Br", "6j", 0.1966, 0.7437, 0]], "relaxed_in": "r²SCAN+rVV10", "starting_structure": "a calculated one from the Alexandria database"}, "ground_state": {"method": "r²SCAN+rVV10", "program": "dft", "energy_above_hull_meV_per_atom": 41, "magnetic_order": "none"}, "notes_on_the_results": {"notes": ["The free electrons' plasma energy is 1.27 eV (0.7 across c and 1.9 along c). The plasmon is given for light polarised along c, where the crystal conducts best. With the transitions between bands, the lowest plasmon lies at 0.91 eV, where that polarisation's ε₁ rises through zero and ε₂, with the free electrons' part, is 0.72. By axis, the lowest plasmons are: 0.83 eV across c and 0.91 eV along c.", "Up to 8 eV, the mean ε₂ of the transitions between bands has local peaks of 6.5 at 4.0 eV and 5.4 at 5.8 eV. For light polarised along c, the ε₂ of the transitions between bands first reaches 1 at 0.31 eV. It stays under 1 from the plasmon up to 2.76 eV, which is a clear window of 1.85 eV.", "Between 0.5 and 5 eV, a small sphere of it in water absorbs with its most prominent peak at 0.70 eV, where its cross-section for each volume is 28 μm² per μm³ and ε is −3.1 + 1.8i for the polarisation that absorbs most. The sphere's plasmon needs ε₁ near −3.5 and a small ε₂.", "From 0.84 eV to 0.91 eV, ε₁ is negative for one polarisation and positive for another. But to count as hyperbolic it has to be larger in size than ε₂ in both, and no such range is 0.05 eV wide. Within that stretch it comes nearest at 0.88 eV, where ε is 0.51 + 1.4i across c and −0.34 + 0.81i along c.", "The remaining notes are on the crystal's structure and ground state.", "In our runs, under 1% of the halogen-rich crystals that began from a measured structure were metals without moments. So the real crystal may distort, split its valences or take moments, and have a gap, though HSE06 seldom opened one in such a metal's own structure."]}, "run_times": {"this_property": ["r²SCAN+rVV10 single point with independent-particle optics (20 atoms, 160 k-points, 273 bands, k·p interpolation between the k-points): 60 s on 16 vCPUs (AMD EPYC)."]}}